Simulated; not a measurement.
{"material": "amorphous Hf₄₉Y₃₃Si₁₈ oxide", "family": "amorphous high-κ oxides", "design": {"base": "Hf", "second": "Si", "second_percent": 18, "third": "Y", "third_percent": 33, "fourth": null, "fourth_percent": 0, "nitrogen": 0}, "nominal_atomic_percent": {"Hf": 17.28, "O": 64.73, "Si": 6.35, "Y": 11.64}, "method": "One cell of this glass, which learned potentials quenched from the melt and DFT then relaxed. One cell's values scatter about the glass's. Springs kept the hot anions from pairing. So fast a quench leaves more disorder than a real glass has, and the composition may really crystallise or unmix. VASP then calculated the cells in r²SCAN+rVV10 at one k-point, without spin. A cell counts as relaxed if no force is over 0.15 eV/Å. A learned potential proposes how the ions follow a strain or a field, and directions in which it slides are pinned. That can leave one cell's modulus a fifth too high. The moduli are Voigt's averages, an upper bound. Neighbours are counted within 1.32 times the cation's usual distance to its three nearest anions, and their means are over the cations. The mean bond length averages each kind of bond's median. The formation energy is from the elements' crystals and molecules, whose runs had their own cutoff and k-meshes, with no correction. The electrons' responses are plain r²SCAN's. The spectrum is of independent electrons on a finer mesh, with the empty bands raised by HSE06's shift. Tauc's line is fitted where α is 30,000 to 200,000 per cm, and no gap is given where it ends well below the cells' lowest transitions. The index is at 633 nm, from ε∞ in a finite field, with that spectrum's dispersion.", "check_against_measurements": {"summary": "Against measurements on dense films and bulk glasses of oxides and oxynitrides, this method's mean error, and its root-mean-square error in a change, were: density 1% low and 5% (45 cases); Young's modulus 18% low and 21% (29 cases); index 1% high and 3% (34 cases); dielectric constant κ 3% low and 37% (76 cases); Tauc gap 13% low and 23% (31 cases, and 1 with no value). Over amorphous materials of all sorts, they were 1% high and 2% for 50 bond lengths, and 1% high and 13% for 53 coordination numbers. No formation energy or thermal conductivity was compared.", "properties": {"density": {"bar": "met", "least_change_taken_as_resolved": "12%"}, "Young's modulus": {"bar": "missed, with an error in a change of 21% (23% among films), against a bar of 11% and 64% for predicting no change", "least_change_taken_as_resolved": "26%"}, "refractive index": {"bar": "missed, with an error in a change of 4.1% among films, against a bar of 3.5% and 19% for predicting no change", "least_change_taken_as_resolved": "7%"}, "dielectric constant κ": {"bar": "missed, with an error in a change of 37% (45% among films), against a bar of 15% and 90% for predicting no change", "least_change_taken_as_resolved": "57%"}, "Tauc gap": {"bar": "missed, with an error in a change of 23%, against a bar of 9% and 39% for predicting no change", "least_change_taken_as_resolved": "26%"}, "mean bond length": {"bar": "missed, with an error in a change of 2.7% among films, against a bar of 2% and 22% for predicting no change", "least_change_taken_as_resolved": "4%"}, "mean coordination number": {"bar": "missed, with an error in a change of 13% (15% among films), against a bar of 10% and 69% for predicting no change", "least_change_taken_as_resolved": "17%"}}}, "atoms_in_the_cell": {"Hf": 17, "O": 64, "Si": 6, "Y": 12}, "density_g_per_cm3": 6.502, "youngs_modulus_gpa": 101.841, "mean_coordination": 5.686, "mean_bond_length_angstrom": 2.116, "formation_energy_ev_per_atom": -3.628, "bulk_modulus_gpa": 81.28, "shear_modulus_gpa": 39.437, "failures": [], "structure_from_the_learned_potential": {"cubic_cell_side_angstrom": 11.08, "positions_angstrom": {"Hf": [[2.127, 7.524, 9.848], [7.013, 6.759, 3.387], [0.365, 1.943, 9.737], [9.524, 8.064, 8.164], [2.124, 9.105, 4.741], [6.571, 9.639, 0.736], [0.67, 7.292, 1.995], [6.297, 4.54, 8.16], [9.104, 0.538, 2.616], [2.933, 10.422, 10.893], [10.356, 9.556, 0.354], [1.151, 0.33, 2.832], [5.633, 1.66, 9.773], [0.802, 5.891, 4.912], [5.284, 3.833, 4.742], [0.788, 10.043, 8.324], [1.769, 4.697, 0.425]], "O": [[2.221, 2.035, 3.195], [10.577, 1.64, 3.478], [8.806, 7.24, 6.403], [0.55, 7.944, 8.573], [8.461, 0.946, 6.618], [1.238, 9.053, 2.909], [7.87, 2.157, 2.533], [5.798, 2.216, 0.728], [1.241, 8.889, 0.275], [9.896, 9.667, 9.537], [6.296, 2.569, 5.913], [1.49, 2.71, 0.285], [2.077, 10.005, 6.781], [9.561, 6.329, 9.084], [1.102, 0.101, 10.113], [3.764, 7.031, 8.743], [10.269, 9.618, 6.905], [6.438, 10.958, 5.498], [4.616, 9.237, 7.153], [8.133, 5.368, 4.531], [5.471, 5.495, 3.584], [5.851, 8.101, 2.207], [5.28, 2.478, 3.177], [3.358, 3.52, 4.929], [6.424, 0.926, 8.009], [3.876, 8.04, 4.309], [10.05, 3.523, 9.281], [7.92, 4.746, 7.057], [8.795, 4.093, 0.444], [1.525, 5.575, 9.736], [10.52, 6.547, 3.555], [3.668, 10.557, 5.039], [9.124, 10.659, 4.267], [10.308, 5.181, 6.113], [0.18, 5.271, 1.37], [3.842, 1.075, 10.457], [7.273, 8.245, 10.651], [2.021, 6.412, 3.352], [6.776, 0.017, 10.38], [1.334, 2.244, 5.816], [4.681, 9.307, 10.908], [7.36, 3.091, 9.489], [8.108, 6.067, 1.954], [2.835, 0.031, 1.715], [10.054, 7.687, 0.86], [8.537, 10.061, 1.329], [9.357, 1.548, 10.499], [1.442, 3.092, 8.587], [10.799, 0.078, 1.489], [0.94, 10.78, 4.652], [10.865, 0.818, 8.062], [7.73, 9.156, 8.033], [2.615, 9.405, 9.179], [3.455, 4.442, 1.459], [1.556, 7.563, 5.816], [1.977, 5.157, 6.638], [4.808, 3.263, 8.768], [5.047, 5.015, 6.522], [2.42, 6.788, 0.747], [6.473, 6.112, 9.254], [0.794, 4.085, 3.989], [6.197, 0.086, 2.326], [6.946, 8.282, 4.629], [3.778, 0.882, 7.366]], "Si": [[8.816, 3.096, 10.27], [6.346, 1.739, 2.186], [3.673, 10.51, 6.714], [6.831, 1.128, 6.442], [1.838, 2.959, 4.467], [8.746, 5.647, 6.027]], "Y": [[3.895, 6.594, 2.406], [10.587, 0.861, 5.745], [9.611, 4.597, 2.615], [5.662, 8.316, 9.001], [3.551, 2.248, 1.399], [8.467, 0.161, 8.804], [5.378, 9.697, 4.004], [0.195, 4.955, 8.157], [8.22, 9.496, 5.814], [8.307, 6.33, 10.866], [3.076, 2.964, 7.269], [3.531, 6.755, 6.618]]}}, "structure_relaxed_by_dft": {"cubic_cell_side_angstrom": 11.057, "positions_angstrom": {"Hf": [[2.125, 7.501, 9.826], [7.005, 6.74, 3.38], [0.351, 1.923, 9.733], [9.497, 8.044, 8.15], [2.109, 9.095, 4.724], [6.574, 9.614, 0.739], [0.641, 7.259, 2.013], [6.285, 4.531, 8.154], [9.075, 0.547, 2.59], [2.922, 10.384, 10.883], [10.367, 9.556, 0.338], [1.139, 0.343, 2.826], [5.595, 1.647, 9.736], [0.806, 5.886, 4.915], [5.277, 3.852, 4.735], [0.787, 10.015, 8.303], [1.757, 4.684, 0.421]], "O": [[2.222, 2.032, 3.194], [10.545, 1.666, 3.452], [8.781, 7.21, 6.394], [0.546, 7.926, 8.564], [8.446, 0.944, 6.602], [1.219, 9.034, 2.896], [7.876, 2.209, 2.531], [5.8, 2.219, 0.709], [1.265, 8.874, 0.262], [9.872, 9.646, 9.508], [6.293, 2.583, 5.899], [1.473, 2.693, 0.295], [2.065, 9.996, 6.755], [9.554, 6.303, 9.065], [1.079, 0.077, 10.109], [3.764, 7.012, 8.727], [10.254, 9.579, 6.884], [6.421, 10.943, 5.473], [4.593, 9.197, 7.11], [8.087, 5.332, 4.538], [5.447, 5.494, 3.564], [5.856, 8.103, 2.195], [5.273, 2.493, 3.17], [3.354, 3.529, 4.924], [6.402, 0.929, 7.98], [3.865, 8.029, 4.299], [10.023, 3.502, 9.272], [7.926, 4.707, 7.075], [8.773, 4.062, 0.459], [1.518, 5.557, 9.707], [10.49, 6.55, 3.564], [3.655, 10.556, 5.017], [9.117, 10.635, 4.234], [10.288, 5.156, 6.092], [0.165, 5.244, 1.383], [3.816, 1.07, 10.448], [7.281, 8.224, 10.628], [2.022, 6.389, 3.356], [6.725, 11.045, 10.33], [1.326, 2.244, 5.808], [4.664, 9.27, 10.902], [7.338, 3.067, 9.467], [8.117, 6.044, 1.965], [2.834, 0.019, 1.729], [10.046, 7.68, 0.842], [8.537, 10.038, 1.302], [9.324, 1.523, 10.5], [1.437, 3.072, 8.581], [10.775, 0.104, 1.473], [0.922, 10.764, 4.64], [10.838, 0.811, 8.05], [7.708, 9.142, 8.011], [2.618, 9.385, 9.147], [3.446, 4.427, 1.452], [1.539, 7.566, 5.812], [1.979, 5.157, 6.618], [4.786, 3.265, 8.753], [5.062, 5.03, 6.506], [2.387, 6.757, 0.746], [6.474, 6.111, 9.236], [0.789, 4.081, 3.979], [6.245, 0.117, 2.316], [6.935, 8.272, 4.61], [3.778, 0.876, 7.377]], "Si": [[8.786, 3.073, 10.258], [6.352, 1.776, 2.179], [3.662, 10.492, 6.694], [6.815, 1.136, 6.417], [1.84, 2.962, 4.46], [8.722, 5.614, 6.026]], "Y": [[3.887, 6.59, 2.381], [10.562, 0.871, 5.741], [9.588, 4.518, 2.629], [5.663, 8.306, 8.989], [3.55, 2.237, 1.402], [8.433, 0.158, 8.783], [5.367, 9.688, 3.986], [0.188, 4.926, 8.14], [8.214, 9.475, 5.792], [8.322, 6.314, 10.867], [3.066, 2.97, 7.262], [3.544, 6.774, 6.593]]}}, "run_times": ["melt and quench on the learned potential PET-MAD-S 1.6 (with VASP's single points, to correct its pressure), 6 runs (97 to 102 atoms): 5,655 to 8,116 s each on 4 vCPUs (AMD EPYC, Intel Xeon).", "r²SCAN+rVV10 relaxation in VASP, 6 runs (97 to 102 atoms): 188 to 2,123 s each on 16 vCPUs (AMD EPYC, Intel Xeon).", "r²SCAN response to a field in VASP, 4 runs (99 to 102 atoms): 916 to 2,079 s each on 16 vCPUs (AMD EPYC, Intel Xeon).", "r²SCAN+rVV10 force constants in VASP, 4 runs (99 to 102 atoms): 321 to 759 s each on 16 vCPUs (AMD EPYC).", "r²SCAN+rVV10 elastic constants in VASP, 6 runs (97 to 102 atoms): 712 to 1,337 s each on 16 vCPUs (AMD EPYC, Intel Xeon).", "HSE06 levels in VASP, 4 runs (99 to 102 atoms): 184 to 348 s each on 16 vCPUs (AMD EPYC, Intel Xeon).", "r²SCAN optical spectrum in VASP, 4 runs (99 to 102 atoms): 775 to 1,238 s each on 16 vCPUs (AMD EPYC)."]}